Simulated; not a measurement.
{"formula": "YScCu4", "space_group": "Immm", "property": "plasma frequency and Fermi velocity", "method": {"name": "r²SCAN", "program": "The DFT code and BoltzTraP2 26.3.1", "known_error": "In our tests on 28 metals, its plasma frequencies missed the measured ones by 13% in the median and were mostly too high, most of all in the magnets Fe and FeSn, at 1.7 and 2.6 times the measured."}, "notes": ["BoltzTraP2 interpolated the bands from 2547 irreducible k-points. The sums over the Fermi surface are at 300 K, without spin–orbit coupling. The plasma frequency is Drude's, unscreened. All electrons are taken to have one mean free path λ, which isn't calculated. Correlations that make electrons heavier are left out."], "structure": {"cell": {"a": 4.108, "b": 6.729, "c": 7.322}, "sites": [["Y", "2a", 0, 0, 0], ["Sc", "2d", 0.5, 0, 0.5], ["Cu", "8l", 0, 0.2337, 0.335]], "relaxed_in": "r²SCAN", "starting_structure": "a calculated one from the Alexandria database"}, "values": {"plasma_frequency_eV": 5.01, "rms_fermi_velocity_1e5_m_per_s": 5.4, "resistivity_times_mean_free_path_1e-16_ohm_m2": 11.4, "lowest_plasma_frequency_eV": 3.99, "highest_plasma_frequency_eV": 5.72, "resistivity_times_mean_free_path_along_best_axis_1e-16_ohm_m2": 9.27, "resistivity_times_mean_free_path_along_worst_axis_1e-16_ohm_m2": 16.6}, "ground_state": {"method": "r²SCAN", "program": "dft", "energy_above_hull_meV_per_atom": 49, "magnetic_order": "none"}, "notes_on_the_results": {"notes": ["The plasma frequency is 5.72 eV along a, 5.18 along c and 3.99 along b, with a root mean square of 5.01. On their own k-mesh, these sums have 0.56 states per eV and atom at the Fermi level.", "The resistivity times λ is 9.27 × 10⁻¹⁶ Ω m² along a, 10.5 along c and 16.6 along b, with a harmonic mean of 11.4."]}, "run_times": {"this_property": ["r²SCAN single point with band energies (6 atoms, 500 k-points, bands at 136 k-points): 21 s on 4 vCPUs (AMD EPYC).", "r²SCAN single point with band energies, 7 runs (6 atoms, 500 k-points): from 7 s (bands at 356 k-points) to 14 s (bands at 1,274 k-points) on 16 vCPUs (AMD EPYC), summing to 68 s.", "BoltzTraP2, band interpolation and Boltzmann transport, 4 runs (6 atoms, 5 bands): from 6 s (136 irreducible k-points) to 37 s (2,547 irreducible k-points) on 4 vCPUs (Intel Xeon), summing to 59 s.", "Together these used 23 vCPU-minutes."]}}